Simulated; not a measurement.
{"formula": "LiHgO", "space_group": "C2/m", "property": "spin–orbit splittings at the band edges", "method": {"name": "r²SCAN with spin–orbit coupling", "program": "dft", "known_error": "In our tests on 11 semiconductors with no atom heavier than tellurium, r²SCAN's split-off energies were typically 5% under the measured ones (in Carrier and Wei, arXiv:cond-mat/0403409), while its gaps are usually too narrow, and its spin splittings have had only one test against measurement (Sakano et al., arXiv:1205.3005)."}, "notes": ["The bands, and so the gap, were made self-consistent with spin–orbit coupling, with no atom moved.", "The crystal has an inversion, which with time reversal keeps every level twofold, so no band's spins are split.", "Coordinates of k are in the reciprocal axes of the conventional cell.", "The remaining notes are on the crystal's structure and ground state.", "The gap in r²SCAN+rVV10 is typically 20 to 30% too narrow, by our tests."], "caution": "The crystal's structure or ground state is in some doubt; see the notes after the results.", "structure": {"cell": {"a": 11.035, "b": 3.31, "c": 5.183, "beta": 116.11}, "sites": [["Li", "4i", 0.1739, 0, 0.4981], ["Hg", "4i", 0.4076, 0, 0.0895], ["O", "4i", 0.2874, 0, 0.3061]], "relaxed_in": "r²SCAN+rVV10", "starting_structure": "a calculated one from the Open Quantum Materials Database"}, "values": {"r²SCAN_gap_without_the_coupling_eV": 1.81, "r²SCAN_gap_with_the_coupling_eV": 1.81, "valence_top_at": "near k = (1, 0.37, 0)", "conduction_bottom_at": "zone-boundary point k = (0, 0, 0.5)", "valence_spin_splitting_meV": 0, "valence_spin_splitting_coefficient_α_eV_Å": 0, "conduction_spin_splitting_meV": 0, "conduction_spin_splitting_coefficient_α_eV_Å": 0}, "ground_state": {"method": "r²SCAN+rVV10", "program": "dft", "energy_above_hull_meV_per_atom": 124, "magnetic_order": "none"}, "notes_on_the_results": {"notes": ["Without the coupling, neither edge is a threefold level that lies clear of the other bands, so no split-off energy is given.", "The remaining notes are on the crystal's structure and ground state.", "The crystal's relaxation moved far from the starting structure."]}, "run_times": {"this_property": ["r²SCAN single point, 2 runs (6 atoms): 9 s (120 k-points) and 11 s (480 k-points) on 4 vCPUs (Intel Xeon).", "r²SCAN single point with band energies, 2 runs (6 atoms, 120 k-points): 9 s (bands at 34 k-points) and 10 s (bands at 182 k-points) on 4 vCPUs (Intel Xeon).", "r²SCAN+SOC single point with band energies (6 atoms, 120 k-points, with a search for the band edges over many further k-points): 7 s on 16 vCPUs (Intel Xeon).", "Together these used 4.5 vCPU-minutes."]}}